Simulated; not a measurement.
{"formula": "Sc4PdGa", "space_group": "Cm", "property": "electric field gradients and quadrupole couplings", "method": {"name": "r²SCAN", "program": "our DFT code", "known_error": "In our tests on 74 crystals, none a known magnet or with a U, 83 quadrupole couplings lay typically 10% from the measured ones, but small ones can be far off, and in four salts with nearly degenerate d orbitals Fe's Mössbauer splittings were mostly 1.6 to 3 times too large."}, "notes": ["The gradients are for atoms at rest. Vzz is the tensor's principal value of largest size. A coupling is the size of eQVzz/h, for the isotope's tabulated quadrupole moment Q (Stone, IAEA, INDC(NDS)-0833, 2021). A site's number counts its element's sites in the structure's order.", "The gradient at Pd is what is left of large parts that cancel. In our repeats of gradients over 0.3 × 10²¹ V/m² that passed our other checks, our DFT code's and VASP's sizes differed by over a quarter at 3 of 36 sites of Pd and 12 of 55 of Pt.", "The gradients are those of the magnetic state, whose order, uneven filling of the orbitals or slight distortion can give a site a gradient or an asymmetry that the structure's symmetry forbids. Where it makes a site's atoms differ, the largest is given. An NQR line leaves out the hyperfine field of that order, which would split it.", "The remaining notes are on the crystal's structure and ground state.", "r²SCAN can give a metal moments that are too large, or that the real one lacks, and can choose the wrong order."], "caution": "Some of these results are doubtful; see the notes after them.", "structure": {"cell": {"a": 11.234, "b": 3.391, "c": 7.921, "beta": 122.67}, "sites": [["Sc", "2a", 0, 0, 0], ["Sc", "2a", 0.1805, 0, 0.7281], ["Sc", "2a", 0.4174, 0, 0.2841], ["Sc", "2a", 0.7295, 0, 0.408], ["Pd", "2a", 0.7081, 0, 0.0236], ["Ga", "2a", 0.4482, 0, 0.6734]], "relaxed_in": "r²SCAN", "starting_structure": "a calculated one from the Alexandria database"}, "values": {"sites": {"Sc1": {"Vzz_1e21_V_per_m2": 0.97, "asymmetry": 0.12, "isotope": "45Sc", "quadrupole_coupling_size_MHz": 5.15, "highest_NQR_line_MHz": 1.1}, "Sc2": {"Vzz_1e21_V_per_m2": 1.08, "asymmetry": 0.24, "isotope": "45Sc", "quadrupole_coupling_size_MHz": 5.73, "highest_NQR_line_MHz": 1.22}, "Sc3": {"Vzz_1e21_V_per_m2": -1.06, "asymmetry": 0.1, "isotope": "45Sc", "quadrupole_coupling_size_MHz": 5.61, "highest_NQR_line_MHz": 1.2}, "Sc4": {"Vzz_1e21_V_per_m2": 1.65, "asymmetry": 0.1, "isotope": "45Sc", "quadrupole_coupling_size_MHz": 8.76, "highest_NQR_line_MHz": 1.88}, "Pd": {"Vzz_1e21_V_per_m2": 11.5, "asymmetry": 0.1, "isotope": "105Pd", "quadrupole_coupling_size_MHz": 184, "highest_NQR_line_MHz": 55.0}, "Ga": {"Vzz_1e21_V_per_m2": 8.37, "asymmetry": 0.71, "Vzz_axis": "along b", "isotope": "69Ga", "quadrupole_coupling_size_MHz": 34.6, "highest_NQR_line_MHz": 18.7}}}, "ground_state": {"method": "r²SCAN", "program": "our DFT code", "energy_above_hull_meV_per_atom": 77, "magnetic_order": "ferromagnetic"}, "notes_on_the_results": {"notes": ["By Löwdin's projections, Ga's p orbital along the axis of Vzz holds 0.79 electrons, and the two across it 1.06 each on average. These counts move charge from anions to cations, so they compare only between sites with like neighbours, and to about 0.03 electron. In our tests such counts followed large changes of a gradient, but not always those of about 10%.", "At Sc1, Sc2, Sc3, Sc4 and Pd, a coarser mesh of k-points may change the gradient by up to a quarter, or by 0.04 × 10²¹ V/m² where it is small."]}, "run_times": {"this_property": ["Our DFT code, r²SCAN single point with electric field gradients, 2 runs (6 atoms, spin-polarised): 2.0 min (1,440 k-points) and 8.0 min (3,267 k-points) on 16 vCPUs (Intel Xeon).", "Our DFT code, r²SCAN single point (6 atoms, 810 k-points, spin-polarised): 3.1 min on 16 vCPUs (Intel Xeon).", "Together these used 3.5 vCPU-hours."]}}